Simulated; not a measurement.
{"defect": "a dangling bond on C, backed by three Si", "passivant": "Al in place of the C", "place": "0.9 Å into the 4H-SiC from interface 2, the C face, (000-1), of 4H-SiC under SiO₂", "stack": "SiO₂ on the polar faces of 4H-SiC", "series": ["one dangling bond's passivants (at H187, a dangling bond on C, backed by three Si) in a stack of SiO₂ on the polar faces of 4H-SiC, by the passivant"], "model": "The clean cell has 282 atoms and is 11.1 × 11.1 Å in the plane. It repeats 15 Å of 4H-SiC and 11 Å of amorphous SiO₂, with no vacuum. In the plane the 4H-SiC has r²SCAN's lattice constant (a = 3.078 Å). The film is one small, fully bonded network of about 2.2 g/cm³, which stands in for the glass. Interface 1 has 11 Si–O bonds to the film, with one C adatom on three Si. Interface 2 has eight C–Si and three C–O bonds to the film. The cell is one of 48 networks that were annealed by switching bonds under a model of springs, with eight H atoms on chosen sorts of site. The learned potential PET-MAD relaxed the lowest, and r²SCAN chose among eight for a low energy, a clean gap, a small field in the channel and a usual density. The cell was aged until 47 anneals and pushes with PET-MAD proposed nothing that r²SCAN put 0.01 eV lower. r²SCAN then relaxed its atoms and its period. A real interface has many local structures, and this is only one.", "method": "Plane-wave PAW DFT in our DFT code, with waves that fade out about a cutoff of 510 eV and end at 561, the one k-point (¼, ¼, ¼) and 0.01 eV of Gaussian smearing. The meta-GGA r²SCAN and the screened hybrid HSE06 each relaxed all the atoms, at a fixed lattice. The learned potential PET-MAD, which knows no charge, relaxed 12 starts of the bare defect and 18 with the passivant, and proposed their forms. Rough neutral single points, and then the relaxed states' orbitals, suggested which charges could be stable with the Fermi level between about -1.6 and 4.7 eV on HSE06's scale below. No charge past ±4 was tried, nor past ±2 in a cell that differs from the clean one only by an O atom or an added H. r²SCAN relaxed the likeliest forms, and any that were built by rule, with the charge +1, 0 or −1 when bare and +4, +3, +2, +1, 0, −1 or −2 with the passivant. HSE06 relaxed the lowest of them, and further starts. Each charge's lowest state was then solved again with a free spin and a search for lower electronic states. A charge counts only if it stays at the defect, and its periodic images are removed by this study's own solution of Komsa and Pasquarello's model for layered dielectrics. The single points are only of the charges that HSE06 holds. So small a cell can't show a shallow level. A layer's band edges are calculated apart, in the same functional on a k-mesh, and lined up by the potential at its inner atoms. They are the bulk material's, and lack a thin layer's confinement, though a monolayer's are those of the lone sheet. A crystal's have r²SCAN's shift from spin–orbit coupling, which nothing else has, and a glass's lie in the tails of its bands. No energy has vibrations or temperature.", "known_errors": "Against 10 measured activation energies of H₂'s reaction with dangling bonds and of the H's loss, with zero-point terms, HSE06 was 0.35 eV off on average (16% of their size). That missed our marks, but beat predicting no change between like cases. The others' mean misses were: HISS 0.36 eV (17%), r²SCAN 0.39 eV (18%). At the Si and Ge of a channel, its barriers counted from H₂ in the gas were on average 0.33 eV too low (21%), and its energies to free an H atom 0.48 eV too high (18%). Some of the measured barriers count from H₂ dissolved in the oxide, which could move that first error by 0.1 eV (6%) either way. Those are all in Si, SiGe, SiC or SiO₂, and no other material's, passivant's or step's energy was checked. r²SCAN's anharmonic X–H stretches were on average 2.6% from 12 measured ones, some of them on free surfaces. That failed our check, as it did no better between like cases than predicting no change. Against 10 measured levels of dangling bonds at Si and SiC under SiO₂, HSE06 was 0.58 eV off on average (28% of the gap). That failed our check, as it did no better between like cases than predicting no change. On Si its +1/0 levels were on average 0.31 eV too low (28%), and its 0/−1 levels 0.13 eV too high (12%). On SiC those of a C adatom over a second-layer C, which may not be the measured centre, were 2.01 eV too high (62%). On the hollow site, which was tried afterwards, its +1/0 level was 0.43 eV too low (13%), and its 0/−1 level 0.92 eV too high (28%). Against 46 measured levels of main-group defects in bulk crystals, placed in the middle of such stacks' channels, HSE06 gave a value for 43, and was 0.13 eV off on average (7% of the gap). That missed our marks, but beat predicting no change between like cases. Against 24 measured levels of transition metals placed likewise, HSE06 was 0.18 eV off on average (13% of the gap). That passed our check. Against 9 measured levels in insulators, which are less surely assigned, HSE06 gave a value for 7, and was 0.54 eV off on average (8% of the insulator's calculated gap), mostly too low. That missed our marks, but beat predicting no change between like cases. Against 36 measured valence offsets at insulators, HSE06 was 0.73 eV off on average (36% of their size), mostly too low. That missed our marks, but beat predicting no change between like cases. HSE06's isotropic hyperfine couplings were a median of 22% from 9 measured ones. That missed our marks, but beat predicting no change between like cases. This stack's HSE06 barrier for holes from 4H-SiC into amorphous SiO₂, at its (0001) face, is 0.64 eV (23%) under the median of 4 laboratories' measurements, which span 1.1 eV. This stack's HSE06 barrier for electrons from the valence edge of 4H-SiC into amorphous SiO₂, at its (0001) face, is 0.72 eV (12%) under one laboratory's measurement. A 4×4 k-mesh moved r²SCAN's formation energies of seven defects by up to 0.03 eV (about 1%) in a stack on Si that is 12 Å wide, and a Si vacancy's by 0.18 eV (about 5%) in one of 11 Å. The search for forms had one round unless the method says two, and it can miss a lower one, above all in a glass. After one round, a harder search put some charge over 0.1 eV lower in r²SCAN in 18 of 70 random defects, by 0.55 eV on average (19% of those formation energies) and up to 1.3. After two, a third round did so in 8 of 50 others, by 0.47 eV on average (23% of those formation energies) and up to 1.0. A state with fewer than two unpaired electrons had our DFT code's light search for lower electronic states, and its standard one lowered none of 180 such states. In 139 defects, VASP's r²SCAN levels on the same structures differed by 0.02 eV on average (0.8% of the first layer's HSE06 gap). In 73 cases drawn at random, a wider search from another seed found a passivated form over 0.1 eV lower in r²SCAN for 21, by up to 3.44 eV (74% of its binding energy). In 69 cases, VASP's r²SCAN binding energy on the same structures differed by 0.03 eV on average (0.5%).", "notes": ["At a level outside the gap of 4H-SiC, one of the two charges would in time give its carrier to those bands. It stays at the defect here, since this thin cell's gap is wider or its own atoms hold it.", "With the passivant: In HSE06 these atoms have left their sites in the clean stack, by up to 3.8 Å: in charge +4, +3, +2 and +1, Al283. The energies and levels of such a charge include that rearrangement.", "With the passivant: The defect may have further levels in its own layer's wider gap, since a charge whose orbital lies in the bands of 4H-SiC can't be kept on it here.", "With the passivant: In charge +4 it lies 2.8 Å into the amorphous SiO₂ from interface 2, the C face, (000-1), of 4H-SiC under SiO₂.", "With the passivant: In charge +3 it lies 1.6 Å into the amorphous SiO₂ from interface 2, the C face, (000-1), of 4H-SiC under SiO₂.", "With the passivant: In charge +2 it lies 1.5 Å into the amorphous SiO₂ from interface 2, the C face, (000-1), of 4H-SiC under SiO₂.", "With the passivant: In charge +1 it lies 1.4 Å into the amorphous SiO₂ from interface 2, the C face, (000-1), of 4H-SiC under SiO₂.", "With the passivant: In charge −1 it lies 0.1 Å into the amorphous SiO₂ from interface 2, the C face, (000-1), of 4H-SiC under SiO₂.", "With the passivant: In charge −2 it lies 0.4 Å into the amorphous SiO₂ from interface 2, the C face, (000-1), of 4H-SiC under SiO₂.", "With the passivant: In HSE06's charge +4, +3, +2 and +1 the substitute has changed its bonds, so that the defect left the site at which it was made. Such a charge's energies and levels include that rearrangement."], "conventions": "Edges, levels and orbitals count from each functional's own valence edge of 4H-SiC, where that layer comes nearest to the bare defect. A built-in field makes that edge vary with depth, which moves any energy that changes the charge. A binding energy is what it takes to remove the passivant, and a reaction energy is negative where passivation gives energy off. A solid element has its r²SCAN structure, a dense k-mesh, and no spin unless it's Cr, Mn, Fe, Co or Ni. A hybrid's energy for a metal is a doubtful zero, as the program often warned there of an unstable state, and its search lowered Co and Ni by 0.1 to 0.3 eV an atom. An energy at an edge or at mid-gap has the Fermi level there in 4H-SiC, and each defect in its lowest held charge. Atoms keep their numbers in the clean stack, added ones follow those, and z runs across the layers. Each near atom is at its periodic image nearest the defect, so a bond may cross the cell's edge. An IAO charge is an atom's charge in our DFT code's intrinsic atomic orbitals.", "band_edges_eV": {"HSE06": {"4H-SiC": {"valence": 0.0, "conduction": 3.13}, "amorphous SiO₂": {"valence": -2.36, "conduction": 5.11}}, "HISS": {"4H-SiC": {"valence": 0.0, "conduction": 3.67}, "amorphous SiO₂": {"valence": -2.67, "conduction": 5.87}}, "TASK": {"4H-SiC": {"valence": 0.0, "conduction": 2.96}, "amorphous SiO₂": {"valence": -2.12, "conduction": 6.38}}, "r²SCAN": {"4H-SiC": {"valence": 0.0, "conduction": 2.6}, "amorphous SiO₂": {"valence": -1.92, "conduction": 4.44}}, "G₀W₀ from HSE06, in the bulk crystal, on HSE06's scale, with no like correction to the defect's levels": {"known_error": "G₀W₀'s edges aren't shown to be better than the hybrids'. It has no vertex terms or vibrations, its gap of Si is 1.41 eV, or 26% over the 1.12 measured at room temperature, and a start from r²SCAN made seven crystals' gaps 6 to 15% narrower.", "4H-SiC": {"valence": -0.68, "conduction": 3.01}}}, "reaction_energy_at_mid-gap_eV": {"exchanging atoms with fcc Al and graphite": {"HSE06": 3.0, "HISS": 3.26, "r²SCAN": 3.24}}, "effect on the gap of 4H-SiC": {"bare, it has a deep level in the gap; with the passivant, it has a deep level in the gap": ["HSE06", "HISS", "TASK", "r²SCAN"]}, "lowest_held_charges_as_the_Fermi_level_rises_through_that_gap": {"bare": {"HSE06": ["0", "−1"], "HISS": ["0", "−1"], "TASK": ["0", "−1"], "r²SCAN": ["0", "−1"]}, "passivated": {"HSE06": ["+4", "+2", "+1", "0", "−1"], "HISS": ["+4", "+2", "0", "−1"], "TASK": ["+3", "+2", "0", "−1"], "r²SCAN": ["+4", "+3", "+2", "+1", "0", "−1"]}}, "charge_transition_levels_eV": {"bare": {"+1/0": {"HSE06": -0.14, "HISS": -0.1, "TASK": -0.33}, "0/−1": {"HSE06": 1.84, "HISS": 2.27, "TASK": 1.44, "r²SCAN": 1.45}}, "passivated": {"+4/+3, which are never the lowest together in HSE06": {"HSE06": 0.62, "HISS": 1.01, "TASK": -0.04, "r²SCAN": 0.06}, "+4/+2": {"HSE06": 0.56, "HISS": 0.95, "TASK": 0.39, "r²SCAN": 0.18}, "+3/+2, which are never the lowest together in HSE06": {"HSE06": 0.5, "HISS": 0.89, "TASK": 0.82, "r²SCAN": 0.3}, "+2/+1": {"HSE06": 1.46, "HISS": 1.73, "TASK": 1.19, "r²SCAN": 1.05}, "+1/0": {"HSE06": 1.59, "HISS": 1.67, "TASK": 0.99, "r²SCAN": 1.3}, "0/−1": {"HSE06": 2.67, "HISS": 3.04, "TASK": 2.57, "r²SCAN": 2.2}, "−1/−2": {"HSE06": 3.44, "HISS": 4.03, "TASK": 3.49, "r²SCAN": 3.04}}}, "agreement_of_the_functionals": {"all_give_the_reaction_with_the_elements_one_sign": true}, "bare_at_mid-gap_in_HSE06": [{"charge": "0", "net_spin_moment_mu_B": 1, "atoms": [{"atom": "C2", "bonds_angstrom": {"Si17": 1.838, "Si19": 1.848, "Si16": 1.849}, "bond_angles_degrees": [112.6, 116.1, 116.9], "iao_charge": -0.82, "iao_charge_in_the_clean_stack": -0.99}], "largest_move_of_a_host_atom_angstrom": {"within 5 Å": 0.16, "beyond": 0.01}, "hirshfeld_spins": {"C2": 0.61}, "hyperfine_couplings_MHz": [{"atom": "C2", "isotope": "C-13", "isotropic": 101.1, "principal_values": [35.8, 35.9, 231.6]}, {"atom": "Si19", "isotope": "Si-29", "isotropic": 34.0, "principal_values": [32.8, 33.3, 36.1]}, {"atom": "C34", "isotope": "C-13", "isotropic": 24.8, "principal_values": [20.0, 20.2, 34.2]}, {"atom": "Si16", "isotope": "Si-29", "isotropic": 31.7, "principal_values": [30.5, 31.2, 33.4]}], "localised_orbitals": [{"eV": 2.3, "spin": "down", "filling": 0.0, "share_on_the_near_atoms": 0.88, "largest_shares": {"C2": 0.56}}], "included_correction_for_periodic_images_eV": 0.0}], "passivated_in_HSE06": [{"charge": "+4", "net_spin_moment_mu_B": 0, "atoms": [{"atom": "Al283", "bonds_angstrom": {"O246": 1.765, "O260": 1.799, "O223": 1.812, "O251": 1.844}, "bond_angles_degrees": [79.2, 83.4, 92.8, 120.8, 123.3, 148.0], "iao_charge": 1.5}], "new_bonds_angstrom": {"O223–Al283": 1.81, "O246–Al283": 1.77, "O251–Al283": 1.84, "O260–Al283": 1.8}, "largest_move_of_a_host_atom_angstrom": {"within 5 Å": 0.57, "beyond": 0.24}, "localised_orbitals": [{"eV": 1.52, "spin": "both", "filling": 0.0, "share_on_the_near_atoms": 0.55, "largest_shares": {"Al283": 0.26, "Si16": 0.08, "O260": 0.07, "Si17": 0.07}}], "included_correction_for_periodic_images_eV": 2.08}, {"charge": "+3", "net_spin_moment_mu_B": 1, "atoms": [{"atom": "Al283", "bonds_angstrom": {"O260": 1.877, "O256": 1.891, "O275": 1.958}, "bond_angles_degrees": [78.0, 96.1, 104.6], "iao_charge": 0.9}], "new_bonds_angstrom": {"O256–Al283": 1.89, "O260–Al283": 1.88, "O275–Al283": 1.96}, "largest_move_of_a_host_atom_angstrom": {"within 5 Å": 0.36, "beyond": 0.07}, "hirshfeld_spins": {"Al283": 0.51}, "hyperfine_couplings_MHz": [{"atom": "Al283", "isotope": "Al-27", "isotropic": 1868.2, "principal_values": [1833.9, 1834.8, 1936.1]}, {"atom": "O256", "isotope": "O-17", "isotropic": -63.8, "principal_values": [-78.8, -56.6, -55.9]}, {"atom": "Si16", "isotope": "Si-29", "isotropic": -36.5, "principal_values": [-56.9, -26.5, -26.1]}, {"atom": "O275", "isotope": "O-17", "isotropic": -34.4, "principal_values": [-44.4, -29.6, -29.3]}], "localised_orbitals": [{"eV": 0.88, "spin": "down", "filling": 0.0, "share_on_the_near_atoms": 0.67, "largest_shares": {"Al283": 0.38, "Si16": 0.11}}, {"eV": 1.83, "spin": "up", "filling": 0.0, "share_on_the_near_atoms": 0.35, "largest_shares": {"Si17": 0.21, "Si16": 0.17, "Si19": 0.07, "C3": 0.06}}], "included_correction_for_periodic_images_eV": 1.19}, {"charge": "+2", "net_spin_moment_mu_B": 0, "atoms": [{"atom": "Al283", "bonds_angstrom": {"O260": 2.013, "O256": 2.078}, "bond_angles_degrees": [96.9], "iao_charge": 0.48}], "new_bonds_angstrom": {"O256–Al283": 2.08, "O260–Al283": 2.01}, "largest_move_of_a_host_atom_angstrom": {"within 5 Å": 0.15, "beyond": 0.06}, "localised_orbitals": [{"eV": -0.01, "spin": "both", "filling": 1.0, "share_on_the_near_atoms": 0.72, "largest_shares": {"Al283": 0.42, "Si16": 0.08}}, {"eV": 1.67, "spin": "both", "filling": 0.0, "share_on_the_near_atoms": 0.48, "largest_shares": {"Si19": 0.29, "Si16": 0.1, "Si17": 0.09, "C7": 0.05}}, {"eV": 2.41, "spin": "both", "filling": 0.0, "share_on_the_near_atoms": 0.43, "largest_shares": {"Si17": 0.2, "Si16": 0.16, "Si19": 0.07, "C3": 0.06}}], "included_correction_for_periodic_images_eV": 0.54}, {"charge": "+1", "net_spin_moment_mu_B": 1, "atoms": [{"atom": "Al283", "bonds_angstrom": {"O256": 2.048, "O260": 2.102}, "bond_angles_degrees": [94.3], "iao_charge": 0.49}, {"atom": "Si19", "bonds_angstrom": {"C5": 1.911, "C34": 1.924, "C7": 1.932}, "bond_angles_degrees": [108.3, 109.7, 114.2], "iao_charge": 0.71, "iao_charge_in_the_clean_stack": 1.05}], "new_bonds_angstrom": {"Si16–Si17": 2.61, "O256–Al283": 2.05, "O260–Al283": 2.1}, "largest_move_of_a_host_atom_angstrom": {"within 5 Å": 0.27, "beyond": 0.07}, "hirshfeld_spins": {"Si19": 0.35, "Si17": 0.09, "Si16": 0.08}, "hyperfine_couplings_MHz": [{"atom": "Si19", "isotope": "Si-29", "isotropic": -466.1, "principal_values": [-572.6, -413.5, -412.2]}, {"atom": "Si16", "isotope": "Si-29", "isotropic": -76.9, "principal_values": [-92.3, -70.5, -67.8]}, {"atom": "Al283", "isotope": "Al-27", "isotropic": 79.5, "principal_values": [74.0, 78.1, 86.3]}, {"atom": "C34", "isotope": "C-13", "isotropic": 32.3, "principal_values": [27.7, 28.1, 41.0]}], "localised_orbitals": [{"eV": 0.26, "spin": "up", "filling": 1.0, "share_on_the_near_atoms": 0.69, "largest_shares": {"Al283": 0.39, "Si16": 0.09, "Si17": 0.07}}, {"eV": 0.38, "spin": "down", "filling": 1.0, "share_on_the_near_atoms": 0.7, "largest_shares": {"Al283": 0.4, "Si16": 0.1, "Si17": 0.07}}, {"eV": 1.11, "spin": "up", "filling": 1.0, "share_on_the_near_atoms": 0.58, "largest_shares": {"Si19": 0.3, "Si17": 0.08, "Si16": 0.08, "C34": 0.05}}, {"eV": 2.49, "spin": "down", "filling": 0.0, "share_on_the_near_atoms": 0.54, "largest_shares": {"Si19": 0.28, "Si17": 0.08, "Si16": 0.08, "Al283": 0.05}}], "included_correction_for_periodic_images_eV": 0.18, "near_atoms_angstrom": {"Al283": [-0.37, 0.97, -1.34], "Si17": [-1.31, 1.0, 1.43], "Si19": [1.67, 0.64, 1.31], "Si16": [-0.65, -1.53, 1.5], "O266": [1.45, -1.32, -1.6], "Si206": [0.71, -2.64, -1.01], "C11": [0.69, -2.71, 0.83], "O256": [-1.28, 2.7, -0.72], "C5": [2.94, -0.66, 0.7], "C3": [-0.99, 2.84, 0.76], "O246": [-2.6, -0.92, -1.62], "C7": [2.11, 2.37, 0.56], "Si213": [2.91, -0.72, -1.19], "O251": [-0.78, -2.71, -1.61], "C13": [-3.09, 0.71, 0.84], "C1": [-2.28, -2.22, 0.82], "Si198": [-2.25, -2.4, -1.03], "C34": [1.63, 0.59, 3.23], "O260": [-0.74, 1.32, -3.38]}}, {"charge": "0", "net_spin_moment_mu_B": 0, "atoms": [{"atom": "Al283", "bonds_angstrom": {"O266": 2.089, "Si19": 2.301, "Si16": 2.34, "Si17": 2.364}, "bond_angles_degrees": [86.3, 90.7, 92.1, 92.2, 96.1, 176.2], "iao_charge": 0.23}], "new_bonds_angstrom": {"Si16–Al283": 2.34, "Si17–Al283": 2.36, "Si19–Al283": 2.3, "O266–Al283": 2.09}, "largest_move_of_a_host_atom_angstrom": {"within 5 Å": 0.43, "beyond": 0.13}, "localised_orbitals": [{"eV": 0.97, "spin": "both", "filling": 1.0, "share_on_the_near_atoms": 0.78, "largest_shares": {"Al283": 0.21, "Si19": 0.17, "Si16": 0.13, "C7": 0.07}}, {"eV": 1.25, "spin": "both", "filling": 1.0, "share_on_the_near_atoms": 0.79, "largest_shares": {"Al283": 0.22, "Si17": 0.16, "Si16": 0.1, "Si19": 0.07}}, {"eV": 3.18, "spin": "both", "filling": 0.0, "share_on_the_near_atoms": 0.72, "largest_shares": {"Al283": 0.32, "Si17": 0.11, "O266": 0.07}}], "included_correction_for_periodic_images_eV": 0.0}, {"charge": "−1", "net_spin_moment_mu_B": 1, "atoms": [{"atom": "Al283", "bonds_angstrom": {"Si19": 2.317, "Si17": 2.318, "Si16": 2.355}, "bond_angles_degrees": [83.8, 86.8, 88.8], "iao_charge": -0.08}], "new_bonds_angstrom": {"Si16–Al283": 2.35, "Si17–Al283": 2.32, "Si19–Al283": 2.32}, "largest_move_of_a_host_atom_angstrom": {"within 5 Å": 0.12, "beyond": 0.08}, "hirshfeld_spins": {"Al283": 0.47}, "hyperfine_couplings_MHz": [{"atom": "Al283", "isotope": "Al-27", "isotropic": 1200.4, "principal_values": [1164.4, 1171.8, 1265.2]}, {"atom": "O266", "isotope": "O-17", "isotropic": -49.1, "principal_values": [-61.9, -42.8, -42.6]}, {"atom": "Si17", "isotope": "Si-29", "isotropic": -22.4, "principal_values": [-34.3, -18.4, -14.5]}, {"atom": "O246", "isotope": "O-17", "isotropic": -23.8, "principal_values": [-31.8, -19.8, -19.8]}], "localised_orbitals": [{"eV": 1.82, "spin": "down", "filling": 1.0, "share_on_the_near_atoms": 0.79, "largest_shares": {"Si19": 0.2, "Al283": 0.2, "Si16": 0.12, "C7": 0.07}}, {"eV": 1.95, "spin": "up", "filling": 1.0, "share_on_the_near_atoms": 0.8, "largest_shares": {"Al283": 0.23, "Si17": 0.15, "Si16": 0.12, "Si19": 0.07}}, {"eV": 2.09, "spin": "down", "filling": 1.0, "share_on_the_near_atoms": 0.81, "largest_shares": {"Al283": 0.2, "Si17": 0.19, "Si16": 0.13, "C3": 0.06}}, {"eV": 2.27, "spin": "up", "filling": 1.0, "share_on_the_near_atoms": 0.79, "largest_shares": {"Al283": 0.41, "Si17": 0.1}}, {"eV": 3.85, "spin": "down", "filling": 0.0, "share_on_the_near_atoms": 0.65, "largest_shares": {"Al283": 0.3, "Si16": 0.06, "Si17": 0.06, "Si19": 0.06}}], "included_correction_for_periodic_images_eV": 0.09}, {"charge": "−2", "net_spin_moment_mu_B": 0, "atoms": [{"atom": "Al283", "bonds_angstrom": {"Si17": 2.349, "Si19": 2.36, "Si16": 2.392}, "bond_angles_degrees": [76.1, 78.3, 80.9], "iao_charge": -0.29}], "new_bonds_angstrom": {"Si16–Al283": 2.39, "Si17–Al283": 2.35, "Si19–Al283": 2.36}, "largest_move_of_a_host_atom_angstrom": {"within 5 Å": 0.21, "beyond": 0.11}, "localised_orbitals": [{"eV": 2.58, "spin": "both", "filling": 1.0, "share_on_the_near_atoms": 0.76, "largest_shares": {"Si19": 0.19, "Al283": 0.19, "Si16": 0.12, "C7": 0.07}}, {"eV": 2.83, "spin": "both", "filling": 1.0, "share_on_the_near_atoms": 0.79, "largest_shares": {"Al283": 0.2, "Si17": 0.17, "Si16": 0.14, "C11": 0.07}}, {"eV": 3.09, "spin": "both", "filling": 1.0, "share_on_the_near_atoms": 0.77, "largest_shares": {"Al283": 0.38, "Si19": 0.07, "Si17": 0.07}}], "included_correction_for_periodic_images_eV": 0.39}], "higher_forms_with_the_passivant": {"charge +4": {"r²SCAN": [{"eV_higher": 0.78, "net_spin_moment_mu_B": 0, "new_bonds_angstrom": {"O246–Al283": 1.99, "O256–Al283": 2.1, "O260–Al283": 1.84, "O266–Al283": 2.14, "O275–Al283": 2.13}}]}, "charge +3": {"r²SCAN": [{"eV_higher": 0.21, "net_spin_moment_mu_B": 1, "new_bonds_angstrom": {"O246–Al283": 1.94, "O260–Al283": 1.86, "O266–Al283": 2.12}}]}, "charge +2": {"r²SCAN": [{"eV_higher": 0.74, "net_spin_moment_mu_B": 0, "new_bonds_angstrom": {"Si16–Al283": 2.49, "Si17–Al283": 2.69, "Si19–Al283": 2.6, "O246–Al283": 2.11, "O266–Al283": 1.95}}]}, "charge +1": {"HSE06": [{"eV_higher": 0.09, "net_spin_moment_mu_B": 1, "new_bonds_angstrom": {"Si16–Al283": 2.4, "Si17–Al283": 2.52, "Si19–Al283": 2.34, "O266–Al283": 1.98}}], "r²SCAN": [{"eV_higher": 0.1, "net_spin_moment_mu_B": 1, "new_bonds_angstrom": {"Si16–Al283": 2.42, "Si17–Al283": 2.51, "Si19–Al283": 2.35, "O266–Al283": 1.98}}]}, "charge 0": {"r²SCAN": [{"eV_higher": 0.37, "net_spin_moment_mu_B": 0, "new_bonds_angstrom": {"Si17–Al283": 2.54, "Si19–Al283": 2.48, "O266–Al283": 2.11}}, {"eV_higher": 0.51, "net_spin_moment_mu_B": 0, "new_bonds_angstrom": {"Si16–Si17": 2.48, "Si17–Si19": 2.62, "Si17–Al283": 2.73, "O256–Al283": 1.97, "O260–Al283": 2.11}}]}}, "run_times": ["r²SCAN relaxation in our DFT code, 4 runs (281 to 282 atoms): 48 to 709 s each on 16 vCPUs (AMD EPYC, Intel Xeon).", "search of the defect's forms with the learned potential PET-MAD, 2 runs (281 atoms): 242 to 285 s each on 16 vCPUs (Intel Xeon).", "r²SCAN single point with a search for lower states in our DFT code, 4 runs (281 to 282 atoms): 93 to 405 s each on 16 vCPUs (AMD EPYC).", "r²SCAN rough single points on the proposed forms in our DFT code, 3 runs (281 atoms): 25 to 131 s each on 16 vCPUs (AMD EPYC, AMD EPYC 9755, Intel Xeon 6975P-C).", "HSE06 relaxation in our DFT code, 4 runs (281 to 282 atoms): 199 to 907 s each on 16 vCPUs (AMD EPYC, AMD EPYC 9755).", "HSE06 single point with a search for lower states in our DFT code (282 atoms): 29 s on one H200.", "HSE06 single point with a search for lower states in our DFT code, 3 runs (281 atoms): 420 to 914 s each on 32 vCPUs (AMD EPYC, Intel Xeon).", "HISS single point with a search for lower states in our DFT code, 3 runs (281 atoms): 651 to 713 s each on 32 vCPUs (AMD EPYC, Intel Xeon).", "HISS single point with a search for lower states in our DFT code (282 atoms): 53 s on one H200.", "TASK single point with a search for lower states in our DFT code, 4 runs (281 to 282 atoms): 84 to 667 s each on 16 vCPUs (AMD EPYC, Intel Xeon 6975P-C).", "r²SCAN relaxation in our DFT code, 27 runs (281 atoms): 13 to 33 s each on one H100.", "r²SCAN single point with a search for lower states in our DFT code, 7 runs (281 atoms): 11 to 19 s each on one H100.", "HSE06 relaxation in our DFT code, 8 runs (281 atoms): 15 to 29 s each on one H100.", "HSE06 single point with a search for lower states in our DFT code, 7 runs (281 atoms): 31 to 37 s each on one H100.", "HISS single point with a search for lower states in our DFT code, 7 runs (281 atoms): 49 to 86 s each on one H100.", "TASK single point with a search for lower states in our DFT code, 7 runs (281 atoms): 11 to 19 s each on one H100."]}